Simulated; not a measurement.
{"title": "Selective deposition: binding and first reactions of RuO₄ [ruthenium tetroxide] on bare TiC(100)", "notation": "A star marks what is bound to the surface.", "series": [{"series": "Selective deposition: RuO₄ [ruthenium tetroxide] on each surface", "what_changes": "the surface"}, {"series": "Selective deposition: each precursor on bare TiC(100)", "what_changes": "the precursor"}], "method": {"slab": "The slab was cut from the bulk crystal, with 4 atomic layers. The lowest 2 are held at the bulk's places. For this record DFT relaxed all but the 52 held atoms of the slab's 104 (Ti₅₂C₅₂), in a periodic cell of 11.02 by 11.02 Å at 90° (1.21 nm²) that is 25 Å high.", "dft": "Plane-wave PAW DFT, with a cutoff of 540 eV (around which the plane waves fade out), a 3×3 mesh of k-points centred on Γ, Gaussian smearing of 0.2 eV and a dipole correction. Each gas is one molecule in a box, at the same cutoff. Structures were converged on r²SCAN+rVV10's own forces, to 0.03 eV/Å unless a doubt says otherwise, by our optimiser, in which a learned potential only chooses the next point. Each energy is then a single point with a search for lower electronic states, magnetic ones included. The values in optB88-vdW, rev-vdW-DF2 and RPBE are such single points on r²SCAN+rVV10's structures, and not those methods' own minima or saddles. RPBE has no dispersion term, so can put a state that dispersion binds, as it does a large adsorbed molecule, far too high.", "search_for_poses": "Poses of the whole molecule were proposed by the learned potential PET-MAD-S 1.6.0 and another learned potential, from 208 starts and by brief heating. DFT relaxed 7 of the lowest. The bound state is the lowest that stayed whole, of those and of the reactions' own starts, and a lower one may exist.", "search_for_reactions": "The sorts of reaction were chosen by rule, from the molecule's groups and the face's sites. Each was searched with the potential PET-MAD (PET-MAD-S 1.6, learned from r²SCAN without spin), with D3(BJ) added, from many docked starts at a few sites of each kind and from the lowest poses, by climbing from half-made bonds and by driving them. DFT followed the likeliest paths of the likeliest sorts, going by their tops and by how firmly their products are held. A product is its own path's, and a lower one may lie at another site. A saddle has a negative curvature in DFT, and was followed down on both sides. No barrier was searched for between the gas, the bound state and a path's own start. A lower path, or another reaction altogether, may exist.", "warnings": "The optimiser's points go through the program's interface for dynamics, which can warn of a trajectory's energy whenever the search jumps to an unrelated structure. A real change of electronic state at a given structure shows against its single point, and is then listed as a doubt.", "states": "All of these are r²SCAN+rVV10's, unless a key names another method. An atom's number is its place in the cell, and a bonded neighbour is any atom within about 1.3 times the sum of the covalent radii, which at a saddle can be a mere contact. Energies count from the surface before the step, with any arriving gas far away. An imaginary wavenumber is from DFT's curvature along a direction that the optimiser's model gave, so its size is a lower limit. Atoms' moments are Hirshfeld's. Where a molecule has no bound empty level, its LUMO is a state of its box. A d band's centre is taken from 10 eV below the Fermi level to 5 eV above. The dipole is the whole cell's, and is positive where its positive end is on top. Lists of vibrations hold the other atoms still, and so can give a smaller imaginary one. Positions are those of the molecule and the atoms that hold it, with the vacuum along +z."}, "known_errors": ["This method's transition states missed our check against measurements: r²SCAN+rVV10 put 18 of 19, mostly of small molecules on silicon and metals, lower against the gas than experiments do, and was off by 0.38 eV on average (76% of their mean size, or 3.7 decades in a rate at 250 °C), and rev-vdW-DF2 by 0.30 eV (59%). A second check judged r²SCAN+rVV10's mean errors by pass marks that we fixed beforehand. Its measurements are mostly of small molecules, and its desorptions mostly of weakly bound ones, near 200 K. The 55 free-energy barriers to desorption from metals were 22% off, mostly too high, which passes, but is no better than guessing one value for all (rev-vdW-DF2 was 30% off, mostly too low, and misses). Without Au and Ag r²SCAN+rVV10's error is 32%, which would miss. The 31 on bare oxides and graphite were 18% off, which passes (rev-vdW-DF2 was 29% off, and misses). The 20 prefactors of desorption were 1.5 decades off, mostly too high, which only just passes, but is no better than guessing one value for all. The 16 free-energy barriers to a first reaction on metals were 26% off, mostly too low, which misses (rev-vdW-DF2 was 26% off, mostly too low, and misses). The 14 free-energy barriers to a layer's decomposition on metals were 51% off, mostly too high, which misses, and is no better than guessing one value for all (rev-vdW-DF2 was 50% off, and misses). The worst was four times too high, in a perfect layer that left its fragments no free site, and 3 more layers gave no value. The 10 chances that a precursor reacts at a collision were 4.2 decades off, too high in 8, which misses, and is no better than guessing one value for all (rev-vdW-DF2 was 4.0 decades off, too high in 8, and misses). About half of those references are our estimates from the dose that saturates a face, whereas the calculation is for its best site. The 12 chances that H₂ or CH₄ reacts at a collision with a metal were 1.6 decades off, too high in 12, which passes (rev-vdW-DF2 was 1.0 decades off, too high in 10, and passes). The 43 full layers' densities were 27% off, which misses. On metals the outcome was right for 42 of 43 molecules that react on heating, and 18 of 27 that leave whole, which misses. Another 5 of its slowest cases hadn't ended. No rate was checked for a precursor of Mo, Ru or Hf, on a native oxide, or for any precursor on a layer.", "In r²SCAN+rVV10, 39 bound states moved by 0.02 eV on average (1% of the binding), and by 0.2 eV at most. The tops of 34 fastest reactions moved by 0.11 eV (11% of the barrier): four were lower by 0.1 to 0.5 eV, and three were higher, the worst by 0.8 and 1.2 eV. Once a slower reaction's top fell by 0.5 eV, which made it the fastest. Both searches share their potentials and their rules for sites, so they can miss the same path.", "Outside the rates, energies are electronic ones, extrapolated to no smearing, with no zero-point, thermal or entropy terms and no spin–orbit coupling. They hold for this slab and coverage, and the slab's size wasn't varied for this case.", "The face is one ideal slab, without steps, defects or impurities other than any that its description names, and it carries one such molecule in each cell.", "These are calculated steps on ideal slabs, and no forecast of whether or where a film grows, even where the methods agree. A rule that we built on such steps called 22 of 50 published cases of selective deposition rightly (44%), where always saying “no selectivity” gets 25."], "doubts": ["Some of these results are doubtful; see the notes after them."], "binding": {"value": {"quantity": "adsorption energy, which is negative where it binds. With its sign turned it's the barrier to desorption, if none lies in the way of adsorption", "eV": {"r²SCAN+rVV10": -4.41, "optB88-vdW": -4.13, "rev-vdW-DF2": -3.92, "RPBE": -2.08}, "agreement": "The slab's 3 methods with dispersion agree on the sign, and span 0.49 eV, or 11% of r²SCAN+rVV10's value. RPBE, without dispersion, has the same sign as r²SCAN+rVV10."}, "relaxed_poses_above_the_lowest_in_r²SCAN+rVV10_eV": "0.00 (it reacted), 0.95 (it reacted), 1.26, 1.26, 1.27 (it reacted), 3.37, 3.58. These are the relaxations' own energies, before any search for a lower magnetic state.", "held_by": "1 bond between its Ru and the face's C and 4 bonds between its O and the face's Ti", "shortest_distances_Å": {"its Ru to the face's C": 1.81, "its O to the face's Ti": 1.85}, "its_most_stretched_bond": "Ru–O, by 13%", "states": {"the surface alone": {"bonded_neighbours_Å": {"Ti80": "C67 2.08, C93 2.16, C92 2.16, C94 2.16, C102 2.16", "C102": "Ti89 2.16, Ti79 2.16, Ti81 2.16, Ti80 2.16, Ti54 2.20"}, "bader_charges_e": {"Ti80": 1.78, "C102": -1.74}, "work_function_eV": 4.5, "d_band_centres_from_the_fermi_level_eV": {"Ti80": 1.31}, "dipole_e_Å": -0.26}, "the free molecule": {"bonded_neighbours_Å": {"Ru105": "O109 1.68, O106 1.68, O108 1.68, O107 1.68", "O109": "Ru105 1.68"}, "bader_charges_e": {"Ru105": 2.42, "O109": -0.61}, "homo_lumo_gap_eV": {"r²SCAN+rVV10": 3.5}}, "the bound molecule": {"bonded_neighbours_Å": {"Ti80": "O109 1.85, C93 2.06, C94 2.22, C92 2.23, C102 2.30, C67 2.32", "C102": "Ru105 1.81, Ti54 2.12, Ti81 2.30, Ti79 2.30, Ti89 2.30, Ti80 2.30", "Ru105": "C102 1.81, O107 1.90, O106 1.90, O108 1.90, O109 1.90", "O109": "Ti80 1.85, Ru105 1.90"}, "bader_charges_e": {"Ti80": 1.88, "C102": -1.2, "Ru105": 1.71, "O109": -0.93, "sum over the atoms from the gas": -2.0}, "moments_muB": {"cell": 0.95, "Ti80": 0.01, "C102": 0.0, "Ru105": 0.58, "O109": 0.07}, "work_function_eV": 5.64, "dipole_e_Å": -0.98}}, "vibrations": {"method": "r²SCAN+rVV10, harmonic, with imaginary wavenumbers written as negative", "moving_atoms": "CO4Ru", "zero_point_energy_less_the_reactants_eV": 0.03, "wavenumbers_per_cm": [841, 631, 630, 630, 589, 503, 480, 479, 459, 459, 398, 365, 292, 291, 228, 194, 144, 144]}, "positions_Å": "Ti54 8.90 10.59 10.32; C67 11.01 11.01 10.31; Ti79 9.35 8.34 12.63; Ti80 11.15 11.04 12.63; Ti81 8.45 12.84 12.63; Ti89 6.65 10.14 12.63; C92 11.51 8.84 12.48; C93 13.17 11.45 12.50; C94 10.65 13.20 12.48; C102 8.90 10.59 12.44; Ru105 8.90 10.59 14.25; O106 8.54 12.45 14.44; O107 9.26 8.74 14.44; O108 7.04 10.23 14.44; O109 10.75 10.95 14.44"}, "reactions": [{"sort": "scission of its Ru–O bond", "equation": "RuO₄ → RuO₃* + O*", "reacting_bonds": {"where_the_path's_search_began": "over one Ti atom", "bonds_to_break": ["Ru105–O107"], "pairs_that_the_search_drew_together": ["Ru105–Ti79", "O107–Ti79"]}, "outcome": "One saddle was found on the path.", "doubts": ["Some of these results are doubtful; see the notes after them."], "values": [{"quantity": "barrier, from the bound molecule to the highest saddle", "eV": {"r²SCAN+rVV10": 1.1, "optB88-vdW": 1.09, "rev-vdW-DF2": 1.07, "RPBE": 1.1}, "agreement": "The slab's 3 methods with dispersion span 0.03 eV, or 3% of r²SCAN+rVV10's value."}, {"quantity": "energy of the highest saddle, from the reactants apart", "eV": {"r²SCAN+rVV10": -3.31, "optB88-vdW": -3.04, "rev-vdW-DF2": -2.85, "RPBE": -0.99}, "agreement": "The slab's 3 methods with dispersion agree on the sign, and span 0.46 eV, or 14% of r²SCAN+rVV10's value. RPBE, without dispersion, has the same sign as r²SCAN+rVV10."}, {"quantity": "reaction energy with all the products on the surface, from the reactants apart", "eV": {"r²SCAN+rVV10": -5.13, "optB88-vdW": -4.73, "rev-vdW-DF2": -4.61, "RPBE": -2.86}, "agreement": "The slab's 3 methods with dispersion agree on the sign, and span 0.52 eV, or 10% of r²SCAN+rVV10's value. RPBE, without dispersion, has the same sign as r²SCAN+rVV10."}], "notes": ["In the potential, 2 of the 26 paths that were found reached the product with no saddle.", "In optB88-vdW the atoms' moments differ much from r²SCAN+rVV10's in the saddle.", "In rev-vdW-DF2 the atoms' moments differ much from r²SCAN+rVV10's in the saddle.", "In RPBE the atoms' moments differ much from r²SCAN+rVV10's in the saddle."], "states": [{"state": "the path's start", "is": "a minimum", "energy_eV": -4.41, "lengths_Å": {"Ru105–O107": 1.9, "Ru105–Ti79": 2.81, "O107–Ti79": 1.85}, "bonded_neighbours_Å": {"Ti79": "O107 1.85, C104 2.06, C92 2.22, C101 2.23, C102 2.30, C66 2.32", "Ru105": "C102 1.81, O108 1.90, O109 1.90, O106 1.90, O107 1.90", "O107": "Ti79 1.85, Ru105 1.90"}, "bader_charges_e": {"Ti79": 1.88, "Ru105": 1.72, "O107": -0.93, "sum over the atoms from the gas": -2.0}, "moments_muB": {"cell": 0.94, "Ti79": 0.01, "Ru105": 0.58, "O107": 0.06}, "work_function_eV": 5.64, "dipole_e_Å": -0.98, "other_bonds_since_the_reactants": "Ti80–O109, Ti81–O106, Ti89–O108 and C102–Ru105 formed"}, {"state": "the saddle", "is": "a saddle", "energy_eV": -3.31, "lengths_Å": {"Ru105–O107": 2.07, "Ru105–Ti79": 2.88, "O107–Ti79": 1.87}, "imaginary_wavenumber_per_cm": 467, "bonded_neighbours_Å": {"Ti79": "O107 1.87, C104 2.05, C101 2.14, C66 2.17, C92 2.25, C102 2.32", "Ru105": "C102 1.80, O109 1.86, O106 1.92, O108 1.94, O107 2.07", "O107": "Ti79 1.87, Ru105 2.07"}, "bader_charges_e": {"Ti79": 1.85, "Ru105": 1.58, "O107": -0.89, "sum over the atoms from the gas": -2.11}, "moments_muB": {"cell": 1.25, "Ti79": 0.03, "Ru105": 0.75, "O107": -0.01}, "work_function_eV": 5.49, "dipole_e_Å": -0.88, "other_bonds_since_the_reactants": "Ti80–O109, Ti81–O106, Ti89–O108 and C102–Ru105 formed"}, {"state": "the path's end", "is": "a minimum", "energy_eV": -5.13, "lengths_Å": {"Ru105–O107": 3.66, "Ru105–Ti79": 3.33, "O107–Ti79": 2.08}, "bonded_neighbours_Å": {"Ti79": "O107 2.08, C66 2.10, C104 2.13, C101 2.14, C92 2.24, C102 2.25", "Ru105": "O106 1.79, O108 1.82, O109 1.82, C102 1.95", "O107": "C92 1.35, Ti83 2.08, Ti79 2.08"}, "bader_charges_e": {"Ti79": 1.78, "Ru105": 1.5, "O107": -1.14, "sum over the atoms from the gas": -2.36}, "work_function_eV": 5.15, "dipole_e_Å": -0.67, "other_bonds_since_the_reactants": "Ti80–O109, Ti81–O106, Ti83–O107, Ti89–O108, C92–O107 and C102–Ru105 formed"}], "vibrations_at_its_top": {"method": "r²SCAN+rVV10, harmonic, with imaginary wavenumbers written as negative", "moving_atoms": "C2O4Ru", "zero_point_energy_less_the_reactants_eV": -0.01, "wavenumbers_per_cm": [851, 661, 608, 589, 583, 506, 501, 487, 485, 468, 444, 433, 418, 326, 309, 278, 221, 206, 153, 120, -450]}, "positions_Å": {"the saddle": "C66 9.32 8.47 10.30; Ti79 9.29 8.31 12.46; Ti80 11.20 11.13 12.57; Ti81 8.44 12.83 12.65; Ti89 6.70 10.12 12.71; C92 11.46 8.88 12.66; C101 7.18 7.96 12.47; C102 8.95 10.61 12.41; C104 9.74 6.31 12.45; Ru105 9.12 10.60 14.21; O106 8.53 12.42 14.44; O107 10.11 8.79 14.07; O108 7.27 10.04 14.45; O109 10.88 11.19 14.42", "the path's end": "C66 9.32 8.48 10.34; Ti79 9.30 8.37 12.43; Ti80 11.06 11.11 12.59; Ti81 8.44 12.81 12.53; Ti83 11.89 6.74 12.42; Ti89 6.74 10.15 12.62; C92 11.47 8.90 12.56; C101 7.20 8.00 12.48; C102 8.89 10.58 12.46; C104 9.69 6.28 12.42; Ru105 8.83 11.05 14.36; O106 8.47 12.79 14.52; O107 11.00 8.19 13.61; O108 7.33 10.04 14.56; O109 10.62 10.75 14.51"}, "notes_on_the_results": {"doubts": ["The single point of the path's start has a force of 0.15 eV/Å, where the run that made its structure had 0.01. That run had no spin, and the single point has moments.", "The single point of the saddle has a force of 0.43 eV/Å, where the run that made its structure had 0.02. That run had no spin, and the single point has moments."]}}, {"sort": "a reaction in which its Ru–O bond parts", "equation": "RuO₄ → RuO₂* + O* + O*", "reacting_bonds": {"where_the_path's_search_began": "as in a pose that reacted while it was relaxed", "bonds_to_form": ["O106–C97", "O108–C100"], "bonds_to_break": ["Ru105–O108"], "pairs_that_the_search_drew_together": ["O108–Ti91", "Ru105–C101"], "bonds_free_to_break_or_stay": ["Ru105–O106"]}, "outcome": "Two saddles were found on the path. DFT relaxed another start to a lower form of the product than the path's end, and that gives the reaction energy. No way to it was joined.", "doubts": ["Some of these results are doubtful; see the notes after them."], "values": [{"quantity": "barrier, from the bound molecule to the highest saddle", "eV": {"r²SCAN+rVV10": 1.07, "optB88-vdW": 1.06, "rev-vdW-DF2": 1.04, "RPBE": 1.06}, "agreement": "The slab's 3 methods with dispersion span 0.03 eV, or 3% of r²SCAN+rVV10's value."}, {"quantity": "energy of the highest saddle, from the reactants apart", "eV": {"r²SCAN+rVV10": -3.34, "optB88-vdW": -3.07, "rev-vdW-DF2": -2.88, "RPBE": -1.02}, "agreement": "The slab's 3 methods with dispersion agree on the sign, and span 0.46 eV, or 14% of r²SCAN+rVV10's value. RPBE, without dispersion, has the same sign as r²SCAN+rVV10."}, {"quantity": "largest rise to a saddle on the path itself, between the two states that give it in r²SCAN+rVV10", "definition": "The energy of saddle 2 less that of intermediate 1. It's the path's largest rise from a minimum to a later saddle.", "eV": {"r²SCAN+rVV10": 1.47, "optB88-vdW": 1.33, "rev-vdW-DF2": 1.32, "RPBE": 1.41}, "agreement": "The slab's 3 methods with dispersion span 0.15 eV, or 10% of r²SCAN+rVV10's value."}, {"quantity": "reaction energy with all the products on the surface, from the reactants apart", "eV": {"r²SCAN+rVV10": -5.79, "optB88-vdW": -5.3, "rev-vdW-DF2": -5.21, "RPBE": -3.31}, "agreement": "The slab's 3 methods with dispersion agree on the sign, and span 0.58 eV, or 10% of r²SCAN+rVV10's value. RPBE, without dispersion, has the same sign as r²SCAN+rVV10."}], "notes": ["In optB88-vdW the atoms' moments differ much from r²SCAN+rVV10's in saddle 1.", "In rev-vdW-DF2 the atoms' moments differ much from r²SCAN+rVV10's in saddle 1.", "In RPBE the atoms' moments differ much from r²SCAN+rVV10's in saddle 1."], "states": [{"state": "saddle 1", "is": "a saddle", "energy_eV": -3.34, "lengths_Å": {"O106–C97": 2.84, "O108–C100": 1.95, "Ru105–O108": 2.07, "O108–Ti91": 1.87, "Ru105–C101": 1.81, "Ru105–O106": 1.86}, "angles_deg": {"Ru105–O106–C97": 95, "Ru105–O108–C100": 110}, "imaginary_wavenumber_per_cm": 472, "bonded_neighbours_Å": {"Ti91": "O108 1.87, C103 2.06, C104 2.13, C78 2.17, C100 2.24, C101 2.33", "C97": "Ti85 2.09, Ti84 2.12, Ti63 2.13, Ti88 2.17, Ti89 2.26", "C100": "Ti87 2.19, Ti90 2.20, Ti91 2.24, Ti88 2.27, Ti65 2.33", "C101": "Ru105 1.81, Ti53 2.09, Ti89 2.28, Ti79 2.30, Ti88 2.31, Ti91 2.33", "Ru105": "C101 1.81, O106 1.86, O107 1.92, O109 1.93, O108 2.07", "O106": "Ru105 1.86, Ti88 1.87", "O108": "Ti91 1.87, Ru105 2.07"}, "bader_charges_e": {"Ti91": 1.85, "C97": -1.64, "C100": -1.25, "C101": -1.22, "Ru105": 1.58, "O106": -0.91, "O108": -0.89, "sum over the atoms from the gas": -2.11}, "moments_muB": {"cell": 1.22, "Ti91": 0.03, "C97": 0.0, "C100": -0.01, "C101": 0.03, "Ru105": 0.76, "O106": 0.1, "O108": -0.02}, "work_function_eV": 5.49, "dipole_e_Å": -0.89, "other_bonds_since_the_reactants": "Ti79–O109, Ti88–O106 and Ti89–O107 formed"}, {"state": "the products together on the surface", "bonded_neighbours_Å": {"Ti91": "O108 2.11, C103 2.12, C78 2.13, C104 2.13, C101 2.25, C100 2.27", "C97": "O106 1.36, Ti85 2.19, Ti88 2.19, Ti84 2.21, Ti63 2.22, Ti89 2.27", "C100": "O108 1.36, Ti88 2.18, Ti90 2.19, Ti87 2.20, Ti65 2.22, Ti91 2.27", "C101": "Ru105 1.82, Ti53 2.09, Ti79 2.24, Ti91 2.25, Ti89 2.25, Ti88 2.32", "Ru105": "C101 1.82, O109 1.83, O107 1.87", "O106": "C97 1.36, Ti85 2.07, Ti89 2.10", "O108": "C100 1.36, Ti90 2.06, Ti91 2.11"}, "bader_charges_e": {"Ti91": 1.76, "C97": -0.58, "C100": -0.58, "C101": -1.34, "Ru105": 0.92, "O106": -1.14, "O108": -1.14}, "moments_muB": {"cell": 1.17, "Ti91": 0.0, "C97": 0.01, "C100": 0.0, "C101": 0.0, "Ru105": 0.78, "O106": 0.0, "O108": 0.0}, "work_function_eV": 5.03, "dipole_e_Å": -0.59}], "notes_on_the_results": {"doubts": ["A lower electronic state turned up at the path's end, and was relaxed there. The path itself was followed in a higher one.", "The single point of the path's start has a force of 0.15 eV/Å, where the run that made its structure had 0.03. That run had no spin, and the single point has moments.", "The single point of saddle 1 has a force of 0.35 eV/Å, where the run that made its structure had 0.01. That run had no spin, and the single point has moments."]}}], "rates": {"about": "Rates are by transition-state theory, from each named method's energies on r²SCAN+rVV10's structures, with a value for each temperature. The spread is the range of the methods' logarithms. rev-vdW-DF2 and optB88-vdW are close kin, so their agreement shows little. Gases are ideal, with their translation, rigid rotation, symmetry number and spin. Calculated vibrations are r²SCAN+rVV10's harmonic ones, of the whole molecule and of the surface's light atoms that it engages. A small imaginary one counts as real, and any under 50 cm⁻¹ is raised to that. Estimated vibrations come from a rule of ours, which turns a gas's rigid motions into soft vibrations and is fitted to calculated ones, so their prefactors are only typical ones. On 919 calculated states, most of them outside that fit, it misses the free energy's thermal part by 12% on average (about 13-fold in a rate at 280 °C), and by far more with bulky ligands, so it's shifted to match a like calculated state where there is one. Every site is taken to cover 0.2 nm², to match the calculated one, to ignore its neighbours and to trap each molecule that strikes it while it's empty. Desorption follows from that by detailed balance. “At once” marks a constant over kT/h, about 10¹³ s⁻¹, where this theory fails and no spread is given. A reaction's rate is how fast an unreacted site is converted for good, if that were its only reaction. A product can fall back until its by-product leaves, or until a further step uses it up, which is assumed to take a second. Only the time that a site spends unreacted is counted, unless a reaction's note says otherwise, so a rate can exceed that step's. The rate includes the wait for a molecule, so it can't exceed the collisions, and methods that all reach that limit may still differ on the barrier. Tunnelling, other conformers and a weakly bound molecule's free gliding are left out, so the spread isn't the whole error. These are single steps on an ideal face, and not rates of growth.", "celsius": [150, 250, 350, 450], "gas_pressure_Pa": 10, "log10_collisions_with_a_site_per_second": [4.3, 4.3, 4.2, 4.2], "the_whole_molecule": {"vibrations": "calculated", "entropy_of_adsorption_J_per_mol_K_at_250_C_and_1_bar": -200, "desorption": {"log10_prefactor_per_second_at_250_C": 18.5, "arrhenius_activation_energy_eV_at_250_C": {"r²SCAN+rVV10": 4.32, "rev-vdW-DF2": 3.84, "optB88-vdW": 4.05}, "log10_rate_constant_per_second": {"r²SCAN+rVV10": [-33.1, -23.2, -16.5, -11.7], "rev-vdW-DF2": [-27.3, -18.5, -12.6, -8.3], "optB88-vdW": [-29.8, -20.5, -14.3, -9.8], "spread": [5.8, 4.7, 3.9, 3.4]}}, "log10_share_of_sites_taken_if_it_did_not_react": {"r²SCAN+rVV10": [0.0, 0.0, 0.0, 0.0], "rev-vdW-DF2": [0.0, 0.0, 0.0, 0.0], "optB88-vdW": [0.0, 0.0, 0.0, 0.0], "spread": [0.0, 0.0, 0.0, 0.0]}}, "reactions": [{"equation": "RuO₄ → RuO₃* + O*", "vibrations": "calculated and estimated", "over_its_transition_state_from_the_bound_molecule": {"log10_prefactor_per_second_at_250_C": 13.3, "arrhenius_activation_energy_eV_at_250_C": {"r²SCAN+rVV10": 1.09, "rev-vdW-DF2": 1.06, "optB88-vdW": 1.07}, "log10_rate_constant_per_second": {"r²SCAN+rVV10": [0.4, 2.8, 4.5, 5.7], "rev-vdW-DF2": [0.7, 3.1, 4.7, 5.9], "optB88-vdW": [0.5, 3.0, 4.6, 5.8], "spread": [0.3, 0.3, 0.2, 0.2]}}, "log10_reverse_rate_constant_per_second": {"r²SCAN+rVV10": [-9.1, -5.0, -2.3, -0.3], "rev-vdW-DF2": [-8.5, -4.5, -1.8, 0.1], "optB88-vdW": [-7.6, -3.8, -1.3, 0.6], "spread": [1.5, 1.2, 1.0, 0.9]}, "log10_chance_that_a_colliding_molecule_reacts_before_it_leaves": {"r²SCAN+rVV10": [0.0, 0.0, 0.0, 0.0], "rev-vdW-DF2": [0.0, 0.0, 0.0, 0.0], "optB88-vdW": [0.0, 0.0, 0.0, 0.0], "spread": [0.0, 0.0, 0.0, 0.0]}, "log10_rate_per_site_per_second_if_it_were_the_only_reaction": {"r²SCAN+rVV10": [0.4, 2.8, 4.0, 4.2], "rev-vdW-DF2": [0.7, 3.1, 4.1, 4.2], "optB88-vdW": [0.5, 2.9, 4.1, 4.1], "spread": [0.3, 0.3, 0.1, 0.1]}}, {"equation": "RuO₄ → RuO₂* + O* + O*", "note": "Its path passes through a minimum at -5.10 eV in r²SCAN+rVV10, and its rate includes the wait there, with another state's vibrations standing in for that minimum's.", "vibrations": "calculated", "over_its_transition_state_from_the_bound_molecule": {"log10_prefactor_per_second_at_250_C": 13.4, "log10_rate_constant_per_second": {"r²SCAN+rVV10": [0.7, 3.1, 4.8, 6.0], "rev-vdW-DF2": [1.1, 3.5, 5.1, 6.2], "optB88-vdW": [0.9, 3.3, 4.9, 6.1], "spread": [0.4, 0.4, 0.3, 0.2]}}, "log10_rate_per_site_per_second_if_it_were_the_only_reaction": {"r²SCAN+rVV10": [-4.0, -0.7, 1.6, 3.2], "rev-vdW-DF2": [-2.3, 0.7, 2.7, 3.8], "optB88-vdW": [-2.3, 0.7, 2.7, 3.8], "spread": [1.7, 1.4, 1.1, 0.6]}}]}, "notes_on_the_results": {"doubts": ["The single point of the bound molecule has a force of 0.15 eV/Å, where the run that made its structure had 0.02. That run had no spin, and the single point has moments."]}, "run_times": ["placing of the adsorbate's starts, by geometry alone: 2 s on 4 vCPUs (AMD EPYC).", "relaxations with a learned potential, and not DFT, 2 runs (109 atoms): 3 to 10 s each on one shared H100.", "anneals by molecular dynamics, and relaxations with a learned potential, and not DFT, 3 runs (109 atoms): 33 to 54 s each on one shared H100.", "search for poses with the learned potential PET-MAD-S 1.6.0 and D3 (109 atoms): 1,036 s on 16 vCPUs (AMD EPYC).", "r²SCAN+rVV10 relaxation, with the learned potential PET-MAD choosing the steps, 8 runs (104 to 109 atoms): 335 to 2,198 s each on 16 vCPUs (AMD EPYC, Intel Xeon).", "r²SCAN+rVV10 single point, with a search for lower electronic states, 10 runs (104 to 109 atoms): 864 to 2,272 s each on 16 vCPUs (AMD EPYC, Intel Xeon).", "r²SCAN+rVV10 relaxation of a molecule in the DFT code, with the learned potential PET-MAD choosing the steps (5 atoms): 27 s on 8 vCPUs (AMD EPYC).", "r²SCAN+rVV10 single point of a molecule in the DFT code, with a search for lower electronic states (5 atoms): 35 s on 8 vCPUs (AMD EPYC).", "search for the step's paths with the learned potential PET-MAD and D3(BJ) (109 atoms): 2,732 s on 16 vCPUs (AMD EPYC).", "r²SCAN+rVV10 search for saddles and their ends in the DFT code, with the learned potential PET-MAD choosing the steps, 4 runs (109 atoms): 8,897 to 27,868 s each on 32 vCPUs (AMD EPYC, Intel Xeon).", "r²SCAN+rVV10 single point, with a search for lower electronic states, 7 runs (109 atoms): 384 to 918 s each on 32 vCPUs (AMD EPYC, Intel Xeon).", "rev-vdW-DF2 single point of a molecule in the DFT code, with a search for lower electronic states (5 atoms): 14 s on 8 vCPUs (AMD EPYC).", "optB88-vdW single point of a molecule in the DFT code, with a search for lower electronic states (5 atoms): 13 s on 8 vCPUs (AMD EPYC).", "RPBE single point of a molecule in the DFT code, with a search for lower electronic states (5 atoms): 11 s on 8 vCPUs (AMD EPYC).", "rev-vdW-DF2 single point, with a search for lower electronic states (104 atoms): 1,055 s on 16 vCPUs (Intel Xeon).", "optB88-vdW single point, with a search for lower electronic states (104 atoms): 1,354 s on 16 vCPUs (Intel Xeon).", "RPBE single point, with a search for lower electronic states (104 atoms): 301 s on 16 vCPUs (AMD EPYC).", "rev-vdW-DF2 single points on 3 structures in the DFT code, with a search for lower electronic states (109 atoms): 1,825 s on 32 vCPUs (Intel Xeon).", "optB88-vdW single points on 3 structures in the DFT code, with a search for lower electronic states (109 atoms): 1,772 s on 32 vCPUs (Intel Xeon).", "RPBE single points on 3 structures in the DFT code, with a search for lower electronic states (109 atoms): 733 s on 32 vCPUs (AMD EPYC).", "r²SCAN+rVV10 relaxation, with the learned potential PET-MAD choosing the steps, 3 runs (109 atoms): 319 to 906 s each on 32 vCPUs (AMD EPYC, Intel Xeon).", "rev-vdW-DF2 single points on 5 structures in the DFT code, with a search for lower electronic states (109 atoms): 1,842 s on 32 vCPUs (Intel Xeon).", "optB88-vdW single points on 5 structures in the DFT code, with a search for lower electronic states (109 atoms): 3,611 s on 32 vCPUs (Intel Xeon).", "RPBE single points on 5 structures in the DFT code, with a search for lower electronic states (109 atoms): 1,122 s on 32 vCPUs (AMD EPYC).", "r²SCAN+rVV10 force constants by finite differences in the DFT code, 7 runs (104 to 109 atoms): 271 to 5,111 s each on 16 vCPUs (AMD EPYC, Intel Xeon).", "r²SCAN+rVV10 force constants by finite differences in the DFT code (5 atoms): 96 s on 8 vCPUs (AMD EPYC).", "rev-vdW-DF2 single point, with a search for lower electronic states, 2 runs (109 atoms): 242 to 460 s each on 32 vCPUs (AMD EPYC, Intel Xeon).", "optB88-vdW single point, with a search for lower electronic states, 2 runs (109 atoms): 154 to 794 s each on 32 vCPUs (AMD EPYC, Intel Xeon).", "RPBE single point, with a search for lower electronic states, 2 runs (109 atoms): 163 to 222 s each on 32 vCPUs (AMD EPYC).", "r²SCAN+rVV10 force constants by finite differences in the DFT code, 2 runs (109 atoms): 2,670 to 4,853 s each on 32 vCPUs (AMD EPYC, Intel Xeon)."]}